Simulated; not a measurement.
{"formula": "Am4OBr6", "space_group": "P6_3mc", "property": "relaxed structure and formation energy", "method": {"name": "r²SCAN+rVV10", "program": "dft", "known_error": "On compounds of Pa to Cm in our tests, with or without rVV10, it missed over 50 measured formation enthalpies by 0.07 to 0.08 eV per atom and 147 volumes by 2.2% on average."}, "notes": ["DFT took every step of the relaxation. No distortion of lower symmetry was looked for, except any that an order of spins or orbitals brings, so the crystal may be unstable against one.", "The values with spin–orbit coupling rest on a further run, with no atom moved and the spins started along c. All the others leave it out. With Pa to Cm we haven't tested the coupling's effect on the formation energy against measurement, and it can differ much between functionals and between programs.", "The hull is built from a list of measured and predicted phases of these elements, in the same method. Most of those were relaxed by a learned potential and then loosely by DFT, which in a few left the potential's cell as it was.", "In our tests the cohesive energies of Th to Cm missed by up to 1 eV per atom.", "The density takes Am's mass number as 243.", "A label such as Am1 counts that element's sites, in the structure's order.", "Our list of phases has no other structure of this formula, so none was compared.", "Nearly all the compounds of Am from which the hull is built are copies of like elements' compounds, so a missing competing phase is likelier than usual.", "A partly filled 5f shell has several states in r²SCAN, and a calculation can end in one that is up to 0.1 eV per atom above the lowest, with another gap and another ranking of the magnetic orders. In our tests against measurement, r²SCAN bound trivalent americium too weakly, by about 0.8 eV for each Am atom, and tetravalent by 0.4. So it can make americium divalent where it really isn't.", "The moments on americium are the spins alone, without the orbital moment. In trivalent americium, the usual kind, the orbital moment cancels the spin, so americium may really have no moment.", "Americium has no stable isotope, so this crystal is radioactive.", "Its two gaps alone don't show whether spin–orbit coupling has inverted the bands.", "With spin–orbit coupling a gap in r²SCAN+rVV10 is usually too narrow, unless the bands are inverted, so it needn't be nearer the real one than the gap without.", "r²SCAN+rVV10 can choose the wrong magnetic order, or give one to a crystal that really has none."], "caution": "Some of these results are doubtful; see the notes after them.", "structure": {"cell": {"a": 9.743, "c": 7.381}, "sites": [["Am", "2b", "1/3", "2/3", 0], ["Am", "6c", 0.2001, 0.7999, 0.4177], ["O", "2b", "1/3", "2/3", 0.3169], ["Br", "6c", 0.1387, 0.8613, 0.028], ["Br", "6c", 0.4676, 0.5324, 0.7114]], "relaxed_in": "r²SCAN+rVV10", "before_relaxation": {"source": "a guess, made by putting other elements into another crystal's structure, with its cell estimated from like compounds, by learned potentials and a fit to DFT's volumes", "space_group": "P6_3mc", "cell": {"a": 9.973, "c": 7.62}, "sites": [["Am", "2b", "1/3", "2/3", 0], ["Am", "6c", 0.2007, 0.7993, 0.4135], ["O", "2b", "1/3", "2/3", 0.3137], ["Br", "6c", 0.1384, 0.8616, 0.0268], ["Br", "6c", 0.4661, 0.5339, 0.7086]]}}, "values": {"formation_energy_eV_per_atom": -2.263, "energy_above_hull_meV_per_atom": 0, "cohesive_energy_eV_per_atom": 4.28, "band_gap_eV": 0.69, "gap_is_direct": false, "least_direct_gap_eV": 0.75, "density_g_per_cm3": 8.03, "volume_Å3_per_atom": 27.58, "magnetic_order": "ferromagnetic", "kind_of_order_is_decided_in_this_method": true, "net_moment_μB_per_formula_unit": 28.0, "formation_energy_with_spin_orbit_eV_per_atom": -2.181, "band_gap_with_spin_orbit_eV": 0.24, "dimensions_of_bonding": 3, "is_polar": true, "nearest_neighbours_Å": {"Am–O": 2.34, "Am–Br": 3.06}, "neighbours": {"Am1": "1 O at 2.34 Å and 9 Br (3 at 3.11, 3 at 3.29 and 3 at 3.70 Å)", "Am2": "1 O at 2.37 Å and 7 Br at 3.06 to 3.33 Å", "O": "4 Am (1 at 2.34 and 3 at 2.37 Å)", "Br1": "4 Am (1 at 3.06, 2 at 3.11 and 1 at 3.29 Å)", "Br2": "6 Am at 3.11 to 3.70 Å"}, "shortest_distances_of_other_pairs_Å": {"Am–Am": 3.82}, "lowest_mixture_of_other_formulas": [{"formula": "AmBr2", "space_group": "P4/n", "share_of_atoms": 0.818, "formation_energy_eV_per_atom": -2.084, "structure_is_by_analogy": true}, {"formula": "AmO", "space_group": "P6_3/mmc", "share_of_atoms": 0.182, "formation_energy_eV_per_atom": -2.887, "structure_is_by_analogy": true}], "energy_above_that_mixture_meV_per_atom": -33}, "notes_on_the_results": {"notes": ["Through its 1 O and 9 Br, Am1 shares faces with 9 Am, edges with 3 Am, and corners with 6 Am. Through its 1 O and 7 Br, Am2 shares faces with 5 Am, edges with 5 Am, and corners with 6 Am.", "The formation energy is relative to double hcp Am (antiferromagnetic in r²SCAN+rVV10, unlike the real metal), O₂ molecules and solid Br₂.", "The relaxed crystal is itself among the listed phases, one built by analogy with a form of Eu₄OBr₆.", "The gap depends on the magnetic order: on the k-points of the final runs in r²SCAN+rVV10, an order with opposed spins at +5.4 meV per Am has a gap about 0.3 eV wider than the given order's.", "The band gap is indirect, from K to Γ. Both edges of the gap belong to the majority spin. The least direct gap within one spin lies at Γ. r²SCAN puts the filled 5f levels of americium too high and the empty ones too low, so the real gap may be much wider than r²SCAN's, as it was by 1.5 to 2 eV in our tests of three dioxides."]}, "run_times": {"relaxation_and_ground_state": ["r²SCAN+rVV10 single point (22 atoms, 3×3×3 k-mesh, spin-polarised): 6.1 min on 4 vCPUs (Intel Xeon).", "r²SCAN+rVV10 single point, 13 runs (spin-polarised): from 42 s (22 atoms, 36 k-points, light settings) to 6.2 min (44 atoms, 32 k-points, light settings) on 16 vCPUs, summing to 29 min.", "r²SCAN+rVV10 relaxation (22 atoms, 36 k-points, spin-polarised, 6 steps): 3.7 min on 16 vCPUs (AMD EPYC).", "r²SCAN+rVV10 single point with band energies, 3 runs (22 atoms, spin-polarised): from 3.0 min (36 k-points, bands at 12 k-points) to 3.3 min (96 k-points, bands at 6 k-points) on 16 vCPUs, summing to 9.3 min.", "r²SCAN+rVV10+SOC single point with band energies, 2 runs (22 atoms, 36 k-points): 12 min (bands at 12 k-points) and 26 min (with a search for the band edges over many further k-points) on 16 vCPUs (Intel Xeon).", "Together these used 22 vCPU-hours."]}}